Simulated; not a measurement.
{"formula": "In8GaBi6", "space_group": "R-3", "property": "relaxed structure and formation energy", "method": {"name": "r²SCAN+rVV10", "program": "dft"}, "notes": ["The values with spin–orbit coupling rest on a further run, with no atom moved. All the others leave it out. In our tests on four compounds of Pb, formation energies lay 0.12 eV per atom below measured enthalpies on average without the coupling, and 0.03 below with it.", "The hull is built from a list of measured and predicted phases of these elements, in the same method. Most of those were relaxed by a learned potential and then loosely by DFT, which in a few left the potential's cell as it was.", "Without spin–orbit coupling, which lowers free atoms of Tl, Pb, Bi and Po, the cohesive energy is too high.", "The states at the Fermi level are averaged over about 0.1 eV.", "A label such as In1 counts that element's sites, in the structure's order.", "The formation energy is relative to fcc In, α-Ga and rhombohedral Bi.", "Our list of phases has no other structure of this formula, so none was compared."], "values": {"formation_energy_eV_per_atom": 0.051, "energy_above_hull_meV_per_atom": 82, "cohesive_energy_eV_per_atom": 2.58, "band_gap_eV": 0.0, "states_at_fermi_level_per_eV_per_atom": 0.33, "unenhanced_sommerfeld_coefficient_mJ_per_K2_per_mol_of_atoms": 0.77, "density_g_per_cm3": 7.92, "volume_Å3_per_atom": 31.33, "magnetic_order": "none", "formation_energy_with_spin_orbit_eV_per_atom": 0.073, "band_gap_with_spin_orbit_eV": 0.0, "states_at_fermi_level_with_spin_orbit_per_eV_per_atom": 0.41, "dimensions_of_bonding": 3, "is_polar": false, "nearest_neighbours_Å": {"In–Bi": 3.08, "Ga–Bi": 3.15}, "neighbours": {"In1": "6 Bi (3 at 3.28 and 3 at 3.29 Å) [octahedron, angles 78 to 101°]", "In2": "4 Bi at 3.08 to 3.15 Å and 3 In (2 at 3.44 and 1 at 3.48 Å)", "Ga": "6 Bi at 3.15 Å [octahedron, angles 82 to 98°]", "Bi": "6 In at 3.08 to 3.29 Å and 1 Ga at 3.15 Å"}, "lowest_mixture_of_other_formulas": [{"formula": "InBi", "space_group": "F-43m", "share_of_atoms": 0.8, "formation_energy_eV_per_atom": -0.04, "structure_is_from": "the Materials Project"}, {"formula": "In", "share_of_atoms": 0.133}, {"formula": "Ga", "share_of_atoms": 0.067}], "energy_above_that_mixture_meV_per_atom": 82}, "structure": {"cell": {"a": 8.544, "c": 22.305}, "sites": [["In", "6c", 0, 0, 0.332], ["In", "18f", 0.0044, 0.3457, 0.877], ["Ga", "3a", 0, 0, 0], ["Bi", "18f", 0.0033, 0.3225, 0.0692]], "relaxed_in": "r²SCAN+rVV10", "before_relaxation": {"source": "a calculated one from the Alexandria database", "space_group": "R-3", "cell": {"a": 8.853, "c": 21.673}, "sites": [["In", "6c", 0, 0, 0.3322], ["In", "18f", 0.0044, 0.3448, 0.8806], ["Ga", "3a", 0, 0, 0], ["Bi", "18f", 0.0039, 0.3234, 0.0674]]}}, "notes_on_the_results": {"notes": ["DFT reaches this structure both by itself and after a learned potential has taken the relaxation's first steps. No distortion of lower symmetry was looked for, except any that an order of spins or orbitals brings, so the crystal may be unstable against one.", "The InBi in the mixture lies 13 meV per atom below a measured form, which is in space group P4/nmm (COD 9008957).", "No moments survive from a start with parallel spins."], "on_the_method": {"known_error": "On compounds with a large volume per atom in our tests, it missed measured formation enthalpies by 0.06 eV per atom and volumes by 1.7% on average. Its competing phases and elements may have used any of our builds. Put on one zero, their energies agreed within 0.13 meV per atom in nine of ten, but about one magnetic run in fifty ended in another state."}}, "run_times": {"relaxation_and_ground_state": ["The learned potential PET-MAD, first guess at the structure, which DFT may not use (15 atoms): 11 s on 4 vCPUs (AMD EPYC).", "r²SCAN+rVV10 single point, 3 runs (15 atoms): from 19 s (4×4×4 k-mesh, light settings) to 26 s (3×3×3 k-mesh, spin-polarised) on 4 vCPUs (Intel Xeon), summing to 67 s.", "r²SCAN+rVV10 single point, 2 runs (15 atoms): 13 s (6×6×6 k-mesh) and 19 s (4×4×4 k-mesh, spin-polarised, light settings) on 16 vCPUs (Intel Xeon).", "r²SCAN+rVV10 relaxation, 6 runs (15 atoms): from 6 s (50 k-points, 2 steps) to 44 s (98 k-points, 9 steps) on 16 vCPUs (Intel Xeon), summing to 2.1 min.", "r²SCAN+rVV10 single point with band energies (15 atoms, 100 k-points, bands at 90 k-points): 24 s on 16 vCPUs (Intel Xeon).", "r²SCAN+rVV10 single point with density of states (15 atoms, 50 k-points, 400-point k-mesh for the density of states): 18 s on 16 vCPUs (Intel Xeon).", "r²SCAN+rVV10+SOC single point with density of states (15 atoms, 50 k-points, 400-point k-mesh for the density of states): 53 s on 16 vCPUs (Intel Xeon).", "Together these used 73 vCPU-minutes."]}}